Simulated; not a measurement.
{"formula": "Ta2RhSi2", "space_group": "C2/m", "property": "Bader charges", "method": {"name": "r²SCAN, with Bader's analysis of the density", "program": "our DFT code", "known_error": "In our tests on over 100 crystals, our DFT code's and VASP's mean charges of an element differed by 0.01 e in the median, and by about 0.3 e at most, in perchlorates, where our DFT code's match a calculation with all the electrons."}, "notes": ["Sites are numbered by element in the order of the structure's list, and are given only where an element's atoms differ by 0.05 e or more.", "A Bader charge is not an oxidation state: in a salt it's usually smaller, and in an alloy it also counts how the atoms share the space.", "Our own script averages the atoms' charges, and gives any maximum of the density on a bond between two like atoms of a non-metal or metalloid to those atoms.", "Electrons between the atoms, as in an electride, count as an atom's unless the density has a maximum there.", "The values leave out spin–orbit coupling."], "structure": {"cell": {"a": 10.006, "b": 3.733, "c": 9.144, "beta": 119.12}, "sites": [["Ta", "4i", 0.0245, 0, 0.1859], ["Ta", "4i", 0.1917, 0, 0.6], ["Rh", "4i", 0.2887, 0, 0.1396], ["Si", "4i", 0.3666, 0, 0.9337], ["Si", "4i", 0.4733, 0, 0.613]], "relaxed_in": "r²SCAN", "starting_structure": "a calculated one from the Alexandria database"}, "values": {"mean_charges_e": {"Ta": 1.13, "Rh": -1.45, "Si": -0.41}, "charges_of_unlike_sites_e": {"Ta1": 1.18, "Ta2": 1.08, "Si1": 0.03, "Si2": -0.84}, "mean_basin_volumes_Å3": {"Ta": 14.7, "Rh": 17.5, "Si": 13.8}}, "ground_state": {"method": "r²SCAN", "program": "our DFT code", "energy_above_hull_meV_per_atom": 88, "magnetic_order": "none"}, "run_times": {"this_property": ["Our DFT code, r²SCAN single point with Bader charges (10 atoms, 675 k-points): 25 s on 16 vCPUs (Intel Xeon)."]}}